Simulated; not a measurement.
{"formula": "CsK2VF6", "space_group": "P2_1/c", "property": "magnetic ground state among collinear orders", "method": {"name": "r²SCAN+U (U = 1 eV on V)", "program": "dft", "known_error": "On oxides and halides with a U in our tests, it told rightly whether a magnet has a net moment or is an antiferromagnet in 158 of 184, missed measured ordered moments by 0.3 μB on average, and gave an order to 10 of 11 that really have none. Its competing phases and elements may have used any of our builds. Put on one zero, their energies agreed within 0.13 meV per atom in nine of ten, but about one magnetic run in fifty ended in another state."}, "notes": ["The moments are spins alone, and a site's is that within a sphere whose radius is about 0.4 of its atom's shortest bond.", "This is the lowest state found from nine collinear starts.", "In our tests on five chlorides and bromides, the gap in r²SCAN with a U was up to 1.5 eV too narrow. We have tested no fluoride, whose gap may be several eV too narrow."], "caution": "Some of these results are doubtful; see the notes after them.", "values": {"magnetic_order": "ferromagnetic", "kind_of_order_is_decided_in_this_method": false, "net_moment_μB_per_formula_unit": 2.0, "magnetisation_T": 0.13, "site_moments_μB": {"V": 1.54}}, "structure": {"cell": {"a": 6.198, "b": 6.779, "c": 10.615, "beta": 124.31}, "sites": [["Cs", "2a", 0, 0, 0], ["K", "4e", 0.218, 0.0279, 0.7274], ["V", "2d", 0.5, 0, 0.5], ["F", "4e", 0.2159, 0.1479, 0.4823], ["F", "4e", 0.2467, 0.7101, 0.8784], ["F", "4e", 0.4355, 0.1245, 0.3155]], "relaxed_in": "r²SCAN+U (U = 1 eV on V)", "starting_structure": "a calculated one from the Alexandria database"}, "ground_state": {"method": "r²SCAN+U", "program": "dft", "energy_above_hull_meV_per_atom": 46}, "notes_on_the_results": {"notes": ["The lowest orders that were compared lie within 1 meV per magnetic atom of each other, so in this method the crystal would order only below about 10 K, if at all, unless other pairs of spins couple more strongly.", "The magnetic order is undecided, since the lowest states are too close to rank with confidence. One of them has opposed spins and no net moment, and the values are for another.", "The electrons with a U may settle in several states, and this is the lowest that a search found in this cell."]}}